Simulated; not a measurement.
{"formula": "Lu4Al2O9", "space_group": "P2_1/c", "property": "effective masses", "method": {"name": "r²SCAN without spin–orbit coupling or phonons, as the bare bands' conductivity masses, averaged over each edge's carriers at 300 K", "program": "The DFT code and BoltzTraP2 26.3.1", "known_error": "We have no test on bands as narrow as its holes', whose masses depend strongly on the functional, and whose real carriers often hop as small polarons, while in our tests the electrons' masses of 12 semiconductors were 8% off HSE06's."}, "notes": ["A carrier's mass is the harmonic mean over directions.", "The distance to the next band is the least at one k-point, among the states within 0.1 eV of the edge.", "r²SCAN puts lutetium's filled 4f level too high, so it may form the valence top here or mix into it, where a real crystal's doesn't.", "The remaining notes are on the crystal's structure and ground state.", "The gap in r²SCAN is typically 20 to 30% too narrow, by our tests."], "structure": {"cell": {"a": 7.167, "b": 10.219, "c": 11.019, "beta": 107.87}, "sites": [["Lu", "4e", 0.0859, 0.1161, 0.412], ["Lu", "4e", 0.234, 0.6176, 0.7164], ["Lu", "4e", 0.2748, 0.0994, 0.8022], ["Lu", "4e", 0.4074, 0.633, 0.0563], ["Al", "4e", 0.0874, 0.6736, 0.3885], ["Al", "4e", 0.4514, 0.1686, 0.1231], ["O", "4e", 0.0278, 0.5144, 0.3355], ["O", "4e", 0.037, 0.237, 0.7465], ["O", "4e", 0.1149, 0.7383, 0.5402], ["O", "4e", 0.1895, 0.0057, 0.607], ["O", "4e", 0.3167, 0.2353, 0.9776], ["O", "4e", 0.3197, 0.7228, 0.3845], ["O", "4e", 0.3339, -0.0002, 0.3899], ["O", "4e", 0.4313, 0.0009, 0.1388], ["O", "4e", 0.4754, 0.2488, 0.7674]], "relaxed_in": "r²SCAN", "starting_structure": "a calculated one from the Materials Project"}, "values": {"electron_mass_mₑ": 0.43, "electron_masses_by_direction_mₑ": {"at 26° from the normal to the bc plane": 0.42, "across that direction": 0.43}, "electron_density_of_states_mass_mₑ": 0.42, "effective_density_of_conduction_states_at_300_K_per_cm3": 6.8e+18, "conduction_bottom_at": "Γ", "distance_to_the_next_conduction_band_eV": 1.18, "hole_mass_mₑ": 14, "hole_masses_by_direction_mₑ": {"at 2° from the normal to the bc plane": 8.3, "at 2° from c": 17, "along b": 26}, "hole_density_of_states_mass_mₑ": 15, "effective_density_of_valence_states_at_300_K_per_cm3": 1.4e+21, "valence_top_at": "Γ", "distance_to_the_next_valence_band_eV": 0.0}, "ground_state": {"method": "r²SCAN", "program": "dft", "energy_above_hull_meV_per_atom": 42, "magnetic_order": "none"}, "run_times": {"this_property": ["r²SCAN single point with band energies, 9 runs (60 atoms, 16 k-points): from 24 s (bands at 26 k-points) to 5.5 min (bands at 160 k-points) on 16 vCPUs, summing to 17 min.", "BoltzTraP2, band interpolation and Boltzmann transport (60 atoms, 20 bands, 448 irreducible k-points): 20 s on 4 vCPUs (AMD EPYC).", "Together these used 4.5 vCPU-hours."]}}